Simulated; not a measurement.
{"formula": "TlCuAsO4", "space_group": "C2/c", "property": "relaxed structure and formation energy", "method": {"name": "r²SCAN", "program": "our DFT code", "known_error": "On oxides and halides in our tests, it missed measured formation enthalpies by 0.07 eV per atom and volumes by 1% on average. Its competing phases and elements may have used any of our builds. Put on one zero, their energies agreed within 0.13 meV per atom in nine of ten, but about one magnetic run in fifty ended in another state."}, "notes": ["A learned potential took the relaxation's first steps, and DFT finished it. No distortion of lower symmetry was looked for, except any that an order of spins or orbitals brings, so the crystal may be unstable against one.", "The values with spin–orbit coupling rest on a further run, with no atom moved and the spins started along c. All the others leave it out. In our tests on six compounds, our DFT code and VASP differed by 0.01 eV per atom on average in the coupling's effect on the formation energy.", "The hull is built from a list of measured and predicted phases of these elements, in the same method. Most of those were relaxed by a learned potential and then loosely by DFT, which in a few left the potential's cell as it was.", "In our tests the cohesive energies of 22 transition metals missed by 0.4 eV per atom on average, and a compound carries its elements' errors in proportion.", "Without spin–orbit coupling, which lowers free atoms of Tl, Pb, Bi and Po, the cohesive energy is too high.", "A label such as O1 counts that element's sites, in the structure's order.", "Our list of phases has no other structure of this formula, so none was compared.", "r²SCAN binds monovalent Cu in oxides too weakly against divalent Cu and the metal, by about 0.1 eV for each Cu atom in our test against measurement. So it makes Cu₂O unstable against CuO and Cu, though the real one is stable.", "r²SCAN can choose the wrong magnetic order, or give one to a crystal that really has none."], "caution": "Some of these results are doubtful; see the notes after them.", "values": {"formation_energy_eV_per_atom": -1.147, "energy_above_hull_meV_per_atom": 0, "cohesive_energy_eV_per_atom": 4.03, "band_gap_eV": 1.62, "gap_is_direct": false, "least_direct_gap_eV": 1.66, "density_g_per_cm3": 6.01, "volume_Å3_per_atom": 16.05, "magnetic_order": "antiferromagnetic", "kind_of_order_is_decided_in_this_method": true, "net_moment_μB_per_formula_unit": 0.0, "formation_energy_with_spin_orbit_eV_per_atom": -1.121, "band_gap_with_spin_orbit_eV": 1.61, "dimensions_of_bonding": 3, "is_polar": false, "nearest_neighbours_Å": {"As–O": 1.66, "Cu–O": 1.91, "Tl–O": 2.56}, "neighbours": {"Tl": "4 O at 2.56 to 3.01 Å [TlO₄, all to one side, with angles of 70 to 133°; 2 more O at 3.37 to 3.43 Å]", "Cu": "4 O (2 at 1.91, 1 at 1.95 and 1 at 1.96 Å) [CuO₄ square]", "As": "4 O at 1.66 to 1.74 Å [AsO₄ tetrahedron, angles 106 to 114°]", "O1 and O2": "1 As at 1.69 to 1.70 Å, 1 Cu at 1.91 Å (As–O–Cu 122°) and 1 Tl at 2.71 to 3.01 Å", "O3": "1 As at 1.66 Å and 2 Tl at 2.56 and 2.67 Å", "O4": "1 As at 1.74 Å and 2 Cu at 1.95 and 1.96 Å"}, "shortest_distances_of_other_pairs_Å": {"Cu–Cu": 3.44, "Tl–Tl": 3.68}, "lowest_mixture_of_other_formulas": [{"formula": "Cu3(AsO4)2", "space_group": "P-1", "share_of_atoms": 0.619, "formation_energy_eV_per_atom": -1.077, "structure_is_from": "the Materials Project"}, {"formula": "Tl3AsO4", "space_group": "P6_3", "share_of_atoms": 0.381, "formation_energy_eV_per_atom": -1.187, "structure_is_from": "the Materials Project"}], "energy_above_that_mixture_meV_per_atom": -28}, "structure": {"cell": {"a": 6.904, "b": 7.112, "c": 18.327, "beta": 93.1}, "sites": [["Tl", "8f", -0.0004, 0.2029, 0.0624], ["Cu", "8f", 0.249, 0.0768, 0.7496], ["As", "8f", 0.0227, 0.3266, 0.8543], ["O", "8f", 0.1087, 0.1271, 0.6592], ["O", "8f", 0.1088, 0.473, 0.1602], ["O", "8f", 0.131, 0.3323, 0.9374], ["O", "8f", 0.1949, 0.3266, 0.7881]], "relaxed_in": "r²SCAN", "before_relaxation": {"source": "a calculated one from the Materials Project", "space_group": "C2/c", "cell": {"a": 7.09, "b": 7.274, "c": 18.532, "beta": 94.01}, "sites": [["Tl", "8f", 0.0036, 0.2043, 0.0614], ["Cu", "8f", 0.2488, 0.0829, 0.7494], ["As", "8f", 0.0232, 0.3326, 0.8526], ["O", "8f", 0.1074, 0.1325, 0.6597], ["O", "8f", 0.1075, 0.4662, 0.161], ["O", "8f", 0.1317, 0.339, 0.937], ["O", "8f", 0.1954, 0.3327, 0.7863]]}}, "notes_on_the_results": {"notes": ["Through its 4 O, Tl shares an edge with 1 Tl, and corners with 2 Cu and 4 As. Through its 4 O, Cu shares corners with 2 Tl, 2 Cu (Cu–O–Cu 131°) and 4 As. Through its 4 O, As shares corners with 4 Tl and 4 Cu.", "The formation energy is relative to hcp Tl, fcc Cu, black As (not its usual form) and O₂ molecules.", "The relaxed crystal is itself among the listed phases, one from the Materials Project, and the Materials Project or the COD lists a sample in its space group.", "The band gap is indirect, from a point near k = (0.22, 0.32, −0.28) to the zone-boundary point k = (0.5, 0.5, 0). The least direct gap lies at the zone-boundary point k = (0.5, 0.5, 0). Here k is in the reciprocal axes of the conventional cell.", "Without a U, the gap in r²SCAN of a compound with moments on an open d shell can be several times too narrow."]}, "run_times": {"relaxation_and_ground_state": ["The learned potential PET-MAD, first guess at the structure, which DFT may not use (28 atoms): 17 s on 4 vCPUs (Intel Xeon).", "Our DFT code, r²SCAN single point, 21 runs: from 7 s (28 atoms, 48 k-points, light settings) to 42 s (28 atoms, 120 k-points, spin-polarised) on 16 vCPUs (AMD EPYC), summing to 8.4 min.", "Our DFT code, r²SCAN relaxation, 6 runs (28 atoms, spin-polarised): from 44 s (24 k-points, 9 steps) to 56 s (100 k-points, 2 steps) on 16 vCPUs (AMD EPYC), summing to 5.0 min.", "Our DFT code, r²SCAN single point with band energies, 3 runs (28 atoms, spin-polarised): from 23 s (15 k-points, bands at 13 k-points) to 79 s (100 k-points, bands at 44 k-points) on 16 vCPUs (AMD EPYC), summing to 2.9 min.", "Our DFT code, r²SCAN+SOC single point with band energies (28 atoms, 15 k-points, bands at 13 k-points): 3.8 min on 16 vCPUs (AMD EPYC).", "Together these used 5.4 vCPU-hours."]}}